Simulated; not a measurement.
{"property": "XPS core-level shifts at a defect", "host": "orthorhombic Si₂N₂O", "formula": "Si2N2O", "space_group": "Cmc2_1", "defect": "P on a site of Si", "symbol": "P_Si(+1)", "charge": 1, "series": ["Core-level shifts of the host's atoms around a guest on a site of Si in orthorhombic Si₂N₂O"], "method": "Every value is calculated by DFT, and not measured, in the plane-wave PAW program VASP 6.6.1. The cell has 160 sites, on a lattice from r²SCAN in our DFT code, with one mean-value k-point, a cutoff of 410 eV and the PAW files N, O, P_GW and Si_GW. The start is the lowest state of this charge in an earlier search of many sites, shapes and spins, in r²SCAN and HSE06. Its relaxation is in the meta-GGA r²SCAN, as a closed shell. That state's bonds, charges and core levels are used to choose at most three atoms, within 5.5 Å of the defect. On that structure, r²SCAN, the screened hybrid HSE06 and the GGA PBEsol give each one's binding energy as the difference of two total energies (ΔSCF), without and with a whole core hole. Its electron leaves the cell, the valence electrons relax, and the atoms and the other core electrons are held. The hole has no spin, and there is no spin–orbit coupling. Such an energy holds a constant of the PAW file, so only its shift is given, from a reference in the same supercell. Our own code aligns each cell with the perfect one by its far atoms' core levels, and takes out the potential of a charged defect's images, as Kumagai and Oba's point charges (Phys. Rev. B 89, 195205) in the crystal's calculated static permittivity. Bader charges are from critic2, with the smooth valence density summed in the whole density's basins, so they can differ from all-electron ones. The warm-ups start from neutral atoms' density, which in a charged cell draws a harmless warning from VASP's mixer (BRMIX).", "definitions": "A positive shift is to a higher binding energy. It's that between two peaks of one sample, with one Fermi level, in the limit of few defects. A defect that moves the Fermi level also moves all the peaks together, which isn't counted. A charged defect's own potential is counted, with no screening by free carriers or by a nearby defect of the other sign. The initial-state part is from the Kohn–Sham core level in the ground state, and the screening part is the rest, which is negative where the electrons screen the hole better than at the reference. The final state is the one that an SCF with a closed shell reached, and there are no satellites, widths or intensities. Few atoms lie beside a dilute defect, so a shift doesn't show that its peak could be seen. A small v is a vacancy.", "lab_check": "This method missed its lab check, whose mark was a mean miss of 25%. On 36 shifts of a host's atom with one or two known bonds changed, r²SCAN's mean miss was 0.63 eV, or 56% of the measured shifts' mean size (59% in HSE06 and 52% in PBEsol). Of the 34 that were measured at 0.3 eV or more, it gave 33 the right sign and 1 almost no shift, but it gave the smaller shift of Si–H in silicon the wrong sign. All are lines of O, C, Si, Ge or As, so no metal's line was checked, and none was measured at a lone defect in a bulk crystal. They are of the same bond at a surface, at an interface or in a film, where its strain, screening and charge differ. Our shift was too large in 13 of the 14 where our defect was charged (mostly O–H), and too small in 15 of the 22 where it was neutral. On 6 shifts between two forms of a guest, mostly in heavily doped or implanted samples, r²SCAN's mean miss was 2.55 eV (89%), with every sign right. Most of that miss is from two shifts in SiO₂ between forms of opposite charge, which it made about 2.5 times too large.", "known_error": "In our tests in r²SCAN, a cell about twice as large moved 35 shifts at 16 charged defects by a mean 0.02 eV (1.5% of their mean size) and at most 0.08, and 12 shifts at 6 neutral ones by a mean 0.04 eV (6%) and at most 0.15, at a deep defect in silicon. A cutoff of 600 eV with harder PAW files for the light elements moved 20 shifts by a mean 0.01 eV (0.7%). Like atoms' core levels in the perfect cells differ by up to 0.04 eV, and mostly by under 0.01, so a shift of under 0.1 eV means little. Searching 61 defects again, with three times the random moves, found a lower state at 7 of their 183 stable charges (4%).", "notes": ["P's own line isn't given, as this defect is the reference for P's other forms in this crystal.", "In our tests on a few gas molecules, the frozen core of this PAW file for Si made Si 2p shifts about 10% larger than all-electron ΔSCF's in PySCF with bonds to F or Cl, and about 20% with bonds to O."], "lines": [{"line": "N 1s", "atom": "N3", "which": "the N whose bonds the defect changes most, or one of several such, which is on or near a site of its own, 1.6 Å from the nearest part of the defect", "neighbours_in_r²SCAN": "1 P at 1.64 Å and 2 Si at 1.77 to 1.78 Å", "Bader_charge_in_r²SCAN_e": -2.23, "against": "the line of N in the perfect crystal", "shift_eV": {"r²SCAN": 1.69, "HSE06": 1.71, "PBEsol": 1.62}, "agreement_between_methods": "The three methods agree on the sign. They span 0.09 eV, or 5% of their mean size.", "parts_in_r²SCAN_eV": {"initial_state": 1.73, "screening": -0.04}, "alignment_and_images_included_in_r²SCAN_eV": 0.53, "reference_sites_in_r²SCAN": [{"neighbours": "3 Si at 1.72 to 1.73 Å", "Bader_charge_e": -2.31}]}, {"line": "O 1s", "atom": "O2", "which": "the O whose bonds the defect changes most, or one of several such, which is on or near a site of its own, 1.6 Å from the nearest part of the defect", "neighbours_in_r²SCAN": "1 P at 1.56 Å and 1 Si at 1.69 Å", "Bader_charge_in_r²SCAN_e": -1.6, "against": "the line of O in the perfect crystal", "shift_eV": {"r²SCAN": 1.75, "HSE06": 1.77, "PBEsol": 1.69}, "agreement_between_methods": "The three methods agree on the sign. They span 0.08 eV, or 5% of their mean size.", "parts_in_r²SCAN_eV": {"initial_state": 1.84, "screening": -0.09}, "alignment_and_images_included_in_r²SCAN_eV": 0.53, "reference_sites_in_r²SCAN": [{"neighbours": "2 Si at 1.63 Å", "Bader_charge_e": -1.64}]}, {"line": "Si 2p", "atom": "Si12", "which": "of the Si at and around the defect, the one with the largest initial-state shift, which is on or near a site of its own, 3.2 Å from the nearest part of the defect", "neighbours_in_r²SCAN": "1 O at 1.69 Å and 3 N at 1.71 to 1.72 Å", "Bader_charge_in_r²SCAN_e": 3.12, "against": "the line of Si in the perfect crystal", "shift_eV": {"r²SCAN": 0.94, "HSE06": 0.96, "PBEsol": 0.91}, "agreement_between_methods": "The three methods agree on the sign. They span 0.05 eV, or 5% of their mean size.", "parts_in_r²SCAN_eV": {"initial_state": 0.98, "screening": -0.04}, "alignment_and_images_included_in_r²SCAN_eV": 0.51, "reference_sites_in_r²SCAN": [{"neighbours": "1 O at 1.63 Å and 3 N at 1.72 to 1.73 Å", "Bader_charge_e": 3.13}]}], "structure_in_r²SCAN": {"shape": "One P lies on a 4-fold site of Si, with 1 O at 1.56 Å and 3 N at 1.64 to 1.65 Å.", "largest_force_eV_per_Å": 0.01, "triplet_above_the_closed_shell_at_this_structure_and_k_point_eV": 6.05, "nearest_and_most_shifted_atoms": {"columns": "atom, x, y and z (Å from the defect's middle), Bader charge (e), and initial-state shift (eV; N 1s, O 1s and Si 2p) from its own site in the perfect crystal, or for one of the defect's own atoms from its reference", "rows": ["P1 0.000 0.000 0.000 +3.56 –", "O2 -1.517 -0.297 0.220 -1.60 +1.84", "N3 0.354 0.126 -1.595 -2.23 +1.73", "N4 0.845 -1.209 0.723 -2.23 +1.70", "N5 0.344 1.434 0.730 -2.23 +1.72", "Si6 -0.038 1.653 -2.422 +3.13 +0.89", "Si7 -0.041 1.628 2.446 +3.13 +0.89", "Si8 1.263 -1.102 2.439 +3.13 +0.91", "Si9 1.288 -1.134 -2.425 +3.12 +0.91", "Si10 1.292 2.732 -0.014 +3.13 +0.87", "Si11 1.251 -2.777 -0.013 +3.13 +0.88", "Si12 -3.165 -0.007 -0.011 +3.12 +0.98", "N13 0.322 0.120 3.182 -2.31 +0.71", "N14 0.891 -2.627 -1.675 -2.31 +0.70", "O15 -1.604 1.940 -2.160 -1.64 +0.70", "N16 0.904 2.867 -1.673 -2.31 +0.70"]}, "primitive_cell_Å": ["0.0000 0.0000 4.8559", "4.4423 2.7505 0.0000", "-4.4423 2.7505 0.0000"], "supercell_matrix": [[-2, 2, 1], [-2, -2, -1], [0, -2, 1]], "nearest_image_Å": 13.5}, "run_times": ["r²SCAN relaxation in VASP, with core levels and a triplet's single point (160 atoms): 976 s on 16 vCPUs (AMD EPYC).", "r²SCAN relaxation of the perfect cell in VASP, with core levels (160 atoms): 292 s on 16 vCPUs (AMD EPYC).", "r²SCAN single point in VASP, and its Bader charges in critic2, 2 runs (160 atoms): 333 to 393 s each on 16 vCPUs (AMD EPYC).", "r²SCAN single points without a core hole and with each, in VASP, from a semilocal warm-up, 4 runs (160 atoms): 330 to 1,681 s each on 16 vCPUs (AMD EPYC).", "HSE06 single point without a core hole, in VASP, from a semilocal warm-up, 2 runs (160 atoms): 544 to 838 s each on 16 vCPUs (AMD EPYC, Intel Xeon).", "HSE06 single point with a core hole, in VASP, from a semilocal warm-up, 6 runs (160 atoms): 564 to 1,055 s each on 16 vCPUs (AMD EPYC, Intel Xeon).", "PBEsol single points without a core hole and with each, in VASP, from a semilocal warm-up, 4 runs (160 atoms): 149 to 306 s each on 16 vCPUs (AMD EPYC).", "PBEsol single point without a core hole, in VASP, from a semilocal warm-up (160 atoms): 70 s on 16 vCPUs (AMD EPYC)."]}